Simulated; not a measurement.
{"formula": "Ca2NiP", "space_group": "Amm2", "property": "electric field gradients and quadrupole couplings", "method": {"name": "r²SCAN", "program": "our DFT code", "known_error": "In our tests on 74 crystals, none a known magnet or with a U, 83 quadrupole couplings lay typically 10% from the measured ones, but small ones can be far off, and in four salts with nearly degenerate d orbitals Fe's Mössbauer splittings were mostly 1.6 to 3 times too large."}, "notes": ["The gradients are for atoms at rest. Vzz is the tensor's principal value of largest size. A coupling is the size of eQVzz/h, for the isotope's tabulated quadrupole moment Q (Stone, IAEA, INDC(NDS)-0833, 2021). A site's number counts its element's sites in the structure's order.", "The gradient at Ni is less sure than the known error says. In our repeats of gradients over 0.3 × 10²¹ V/m² that passed our other checks, our DFT code's and VASP's sizes differed by over a quarter at 17 of 48 sites of Ni and 12 of 44 of Ir, against 4% of all others.", "The gradients are those of the magnetic state, whose order, uneven filling of the orbitals or slight distortion can give a site a gradient or an asymmetry that the structure's symmetry forbids. Where it makes a site's atoms differ, the largest is given. An NQR line leaves out the hyperfine field of that order, which would split it."], "caution": "Some of these results are doubtful; see the notes after them.", "structure": {"cell": {"a": 4.1, "b": 4.307, "c": 9.818}, "sites": [["Ca", "2a", 0, 0, 0], ["Ca", "2b", 0.5, 0, 0.2885], ["Ni", "2a", 0, 0, 0.6845], ["P", "2b", 0.5, 0, 0.5951]], "relaxed_in": "r²SCAN", "starting_structure": "a calculated one from the Alexandria database"}, "values": {"sites": {"Ca1": {"Vzz_1e21_V_per_m2": 1.22, "asymmetry": 0.63, "Vzz_axis": "along a", "isotope": "43Ca", "quadrupole_coupling_size_MHz": 1.2, "highest_NQR_line_MHz": 0.247}, "Ca2": {"Vzz_1e21_V_per_m2": 0.79, "asymmetry": 0.54, "Vzz_axis": "along c (towards a neighbouring P)", "isotope": "43Ca", "quadrupole_coupling_size_MHz": 0.777, "highest_NQR_line_MHz": 0.161}, "Ni": {"Vzz_1e21_V_per_m2": -4.61, "asymmetry": 0.18, "isotope": "61Ni", "quadrupole_coupling_size_MHz": 18.0, "highest_NQR_line_MHz": 9.07}, "P": {"Vzz_1e21_V_per_m2": 2.47, "asymmetry": 0.04}}}, "ground_state": {"method": "r²SCAN", "program": "our DFT code", "energy_above_hull_meV_per_atom": 125, "magnetic_order": "ferromagnetic", "kind_of_order_is_decided_in_this_method": false}, "notes_on_the_results": {"notes": ["At Ni and P, a coarser mesh of k-points may change the gradient by up to a quarter, or by 0.04 × 10²¹ V/m² where it is small.", "The remaining notes are on the crystal's structure and ground state.", "The magnetic order is undecided, since no order with opposed spins was tried. DFT often gives a metal weak moments that the real one lacks, so this one's may not be real."]}, "run_times": {"this_property": ["Our DFT code, r²SCAN single point with electric field gradients, 2 runs (4 atoms, spin-polarised): 78 s (4,800 k-points) and 1.9 min (12,160 k-points) on 16 vCPUs (AMD EPYC)."]}}